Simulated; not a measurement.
{"formula": "YFeIrO6", "space_group": "P-31c", "property": "magnetic ordering temperature, exchange couplings and magnons", "method": {"name": "r²SCAN linear response, with a classical Monte Carlo", "program": "The DFT code and UppASD 6.0.2"}, "notes": ["The spins are turned slightly, with all the electrons free to relax, and the energy is mapped on E = −Σ J e·e over pairs of unit vectors, so a positive J favours parallel spins.", "The magnons are from linear spin-wave theory without anisotropy.", "The response leaves out the U with which the crystal was relaxed.", "The Curie–Weiss temperature is much rougher than an ordering temperature, and can have the wrong sign where couplings compete.", "A coupling's neighbours are the number of such pairs that an atom of its first site has, on average.", "The values leave out spin–orbit coupling.", "The remaining notes are on the crystal's structure and ground state.", "The magnetic orders were compared without spin–orbit coupling, which is strong on Ir, and can change which is lowest.", "r²SCAN+U can choose the wrong magnetic order, or give one to a crystal that really has none."], "caution": "Some of these results are doubtful; see the notes after them.", "structure": {"cell": {"a": 5.292, "c": 8.571}, "sites": [["Y", "2c", "1/3", "2/3", 0.25], ["Fe", "2b", 0, 0, 0], ["Ir", "2d", "2/3", "1/3", 0.25], ["O", "12i", 0.0434, 0.353, 0.6228]], "relaxed_in": "r²SCAN+U (U = 2.5 eV on Fe)", "starting_structure": "a calculated one from the Alexandria database"}, "values": {"curie_temperature_K": 191, "mean_field_temperature_K": 301, "curie_weiss_temperature_K": -382, "model_keeps_the_order": true, "magnon_bandwidth_meV": 49, "spin_wave_stiffness_meV_Å2": 243, "exchange_stiffness_pJ_per_m": 1.9, "mean_spins_with_what_they_induce_μB": {"Fe": 4.65, "Ir": 2.65}, "chief_couplings": [{"pair": "Fe–Ir", "distance_Å": 3.73, "neighbours": 6, "spins": "opposed", "J_meV": -16.6}, {"pair": "Fe–Fe", "distance_Å": 4.29, "neighbours": 2, "spins": "parallel", "J_meV": -2.2}, {"pair": "Fe–Fe", "distance_Å": 6.81, "neighbours": 6, "spins": "parallel", "J_meV": 0.8}, {"pair": "Fe–Fe", "distance_Å": 6.81, "neighbours": 6, "spins": "parallel", "J_meV": 0.3}, {"pair": "Ir–Ir", "distance_Å": 5.26, "neighbours": 6, "spins": "parallel", "J_meV": -6.1}, {"pair": "Ir–Ir", "distance_Å": 5.29, "neighbours": 6, "spins": "parallel", "J_meV": -4.1}]}, "ground_state": {"method": "r²SCAN+U", "program": "dft", "energy_above_hull_meV_per_atom": 168, "magnetic_order": "ferrimagnetic"}, "notes_on_the_results": {"notes": ["In this calculation it is an insulator, with a gap of 0.26 eV. That is judged on a k-mesh, between whose points so narrow a gap may close. The moment on O (0.12 μB) counts as induced, and not as a spin. Induced moments are by Hirshfeld's partitioning.", "All of one atom's couplings add up to: Fe +105, Ir +40.4 meV. In such a sum each counts as positive where it favours this order. The model fades them out between 7 and 14 Å, and each sum is of the faded ones, though the chief couplings are given whole. In the model, parallel spins lie 101 meV per spin above this order, with the structure held.", "In the model this order is stable against every small turn, so no spiral, canting or other order lies lower.", "Couplings that oppose this order cancel 34% of those that favour it. The Monte Carlo's figure is sensitive to errors in that share. In a ferrimagnet the Curie–Weiss temperature describes only the susceptibility far above the transition, and says little about the transition itself.", "The response is on a k-mesh of 196 points, with a smearing of 0.05 eV.", "Moments on 4d and 5d elements, here Ir, often shrink when they're turned far, which this model leaves out.", "With the same couplings, quantum spins that all had one S would have mean-field and Curie–Weiss temperatures (S + 1)/S times as large as these classical ones. But the model's moments differ in size, and if the real spins do too, no such factor holds.", "For Cr, Mn, Fe and Ni, r²SCAN's couplings are usually too strong (judging by Alaei et al., arXiv:2504.15764). Classical spins order too low, which partly hides that in the temperature.", "The remaining notes are on the crystal's structure and ground state.", "The crystal has moments on Ir, which has no U, and in our tests on such compounds so narrow a gap in r²SCAN+U was typically a seventh of HSE06's."]}, "run_times": {"this_property": ["r²SCAN single point (18 atoms, 81 k-points, spin-polarised, light settings): 20 s on 4 vCPUs (AMD EPYC).", "r²SCAN single point with exchange couplings (18 atoms, 196 k-points, spin-polarised): 2.7 min on 16 vCPUs (Intel Xeon).", "UppASD, classical Heisenberg Monte Carlo temperature scan with the model's ground state and spin waves (4 spins and 464 couplings per cell, supercells of some thousands of spins): 3.6 min on 2 vCPUs (AMD EPYC).", "Together these used 52 vCPU-minutes."]}}